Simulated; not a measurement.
{"formula": "CsH2ClF8", "space_group": "P-1", "property": "orbital make-up of the electronic states", "method": {"name": "r²SCAN, with Löwdin's projections of the states", "program": "our DFT code", "known_error": "In our tests on 61 crystals, our DFT code and VASP agreed within 0.05 eV on a centre and 1 point on a share nine times in ten, but another choice of orbitals often changes a share by 10 to 60% of itself, and typically moves a centre by 0.1 eV, or by 0.3 for an early metal's d and 0.7 for a metal's p."}, "notes": ["Our DFT code projects the states on free atoms' orbitals, made orthogonal by Löwdin's method, and our own script averages over energy, so counts and shares are approximate.", "A shell's centre is the mean energy of the middle 80% of its filled states, over all its element's atoms, and its marks are the means around their 10% and 90% points. Its count includes its share of the bonds, so a formally empty shell has one too.", "What a shell has below the lowest energy that is counted, as in the 2s bands of N, O and F, is left out, so its count can be short.", "Energies are from the valence-band top, and states are counted down to −12 eV, or −17 for Cs 5p. A shell may have gaps between its marks, so its centre is a mean and needn't be a level. Weight in a distant band can pull a mark far out, and the centre too.", "The shares of the highest filled and the lowest empty state are means over any states that are degenerate with them. Those within 0.3 eV can differ, since a flatter band nearby can outweigh that state.", "The rest of the states lies in shells that aren't named, such as most elements' outer s, or in no orbital, as between the atoms. Most metals' empty p shells aren't projected on, so their neighbours' counts and shares take in part of that weight.", "The empty d shell of Cs isn't projected on, so the other atoms' shares take in part of that weight.", "These states are calculated without spin–orbit coupling, which would split Cs 5p.", "The remaining notes are on the crystal's structure and ground state.", "The gap of a halide in r²SCAN is typically 25 to 35% too narrow, by our tests."], "caution": "The crystal's structure or ground state is in some doubt; see the notes after the results.", "values": {"filled_shells": {"Cs 5p": {"electrons_per_atom": 6.0, "centre_eV": -4.49, "lower_mark_eV": -4.8, "upper_mark_eV": -3.1}, "H 1s": {"electrons_per_atom": 0.2, "centre_eV": -5.87, "lower_mark_eV": -6.3, "upper_mark_eV": -5.1}, "Cl 3p": {"electrons_per_atom": 2.5, "centre_eV": -7.84, "lower_mark_eV": -7.9, "upper_mark_eV": -7.8}, "F 2p": {"electrons_per_atom": 5.4, "centre_eV": -2.71, "lower_mark_eV": -6.1, "upper_mark_eV": -1.5}}, "shares_within_0.3_eV_of_the_valence_band_top_percent": {"F 2p": 81, "the rest": 19}, "shares_within_0.3_eV_of_the_conduction_band_bottom_percent": {"F 2p": 50, "Cl 3p": 46, "the rest": 4}, "shares_of_the_highest_filled_state_percent": {"F 2p": 82, "the rest": 18}, "shares_of_the_lowest_empty_state_percent": {"F 2p": 49, "Cl 3p": 46, "H 1s": 1, "the rest": 4}}, "structure": {"cell": {"a": 5.27, "b": 5.391, "c": 6.892, "alpha": 80.43, "beta": 82.34, "gamma": 84.63}, "sites": [["Cs", "1a", 0, 0, 0], ["H", "2i", 0.3914, 0.1839, 0.3072], ["Cl", "1g", 0, 0.5, 0.5], ["F", "2i", 0.0727, 0.5545, 0.7349], ["F", "2i", 0.2585, 0.6748, 0.3779], ["F", "2i", 0.2139, 0.2093, 0.521], ["F", "2i", 0.4621, 0.165, 0.1769]], "relaxed_in": "r²SCAN", "starting_structure": "a calculated one from the Alexandria database"}, "ground_state": {"method": "r²SCAN", "program": "our DFT code", "energy_above_hull_meV_per_atom": 46, "magnetic_order": "none"}, "notes_on_the_results": {"notes": ["The highest energy at which Cs 5p holds most of the states is −4.08 eV, and the next band begins 0.30 eV above that.", "The remaining notes are on the crystal's structure and ground state.", "The crystal's relaxation moved far from the starting structure."]}, "run_times": {"this_property": ["Our DFT code, r²SCAN single point with density of states (12 atoms, 100 k-points, 1,089-point k-mesh for the density of states): 57 s on 16 vCPUs (Intel Xeon)."]}}